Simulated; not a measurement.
{"formula": "Cr2ZnC", "space_group": "P6_3/mmc", "property": "altermagnetism and spin splitting", "method": {"name": "r²SCAN", "program": "dft", "known_error": "Its classing of a given order agreed with a second analysis for all 137 antiferromagnets in our tests, so it is as sure as the calculated order and structure."}, "notes": ["The remaining notes are on the crystal's structure and ground state.", "r²SCAN puts the magnetic metals Cr, Fe and Co too low in energy beside many of their compounds, so one that has been made can seem unstable, most of all where that element is among its competing phases.", "r²SCAN can give a metal moments that are too large, or that the real one lacks, and can choose the wrong order."], "caution": "The crystal's structure or ground state is in some doubt; see the notes after the results.", "structure": {"cell": {"a": 2.847, "c": 12.877}, "sites": [["Cr", "4f", "1/3", "2/3", 0.5851], ["Zn", "2c", "1/3", "2/3", 0.25], ["C", "2a", 0, 0, 0]], "relaxed_in": "r²SCAN", "starting_structure": "a calculated one from the Open Quantum Materials Database"}, "values": {"is_altermagnet": false, "largest_spin_moment_within_a_sphere_μB": 1.45, "best_other_order_less_best_altermagnet_meV_per_magnetic_atom": -41}, "ground_state": {"method": "r²SCAN", "program": "dft", "energy_above_hull_meV_per_atom": 73, "magnetic_order": "antiferromagnetic"}, "notes_on_the_results": {"notes": ["In the calculated order, spins are opposed in 2/3 of the Cr–Cr pairs at 2.74 Å and in 2/3 at 2.85 Å. The real crystal's pattern can be another.", "It isn't an altermagnet, since a translation takes one spin's atoms to the other's, which makes the two spins' bands the same at every k-point. Of the orders that were searched, the best altermagnet lies 41 meV per Cr higher. That compares the best order of each sort on the structure and k-points of the search's rougher runs, and so leaves out what each gains by relaxing.", "The remaining notes are on the crystal's structure and ground state.", "In its magnetic order, a distortion strains the crystal by up to 0.5% and shifts atoms by up to 0.05 Å, which is averaged out in the structure that is given."]}}